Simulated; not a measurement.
{"formula": "TbPdBi", "space_group": "F-43m", "property": "refractive index and optical absorption", "method": {"name": "r²SCAN+rVV10 by independent particles, moved to HSE06's gap, without excitons, local fields, phonons or spin–orbit coupling", "program": "our DFT code", "known_error": "We have no test with 4f electrons held in the core, and in our tests on 54 other crystals with direct gaps over 1.2 eV, it missed the refractive index measured below the gap by 3% on average."}, "notes": ["The remaining notes are on the crystal's structure and ground state.", "Tb is calculated as trivalent, with its 4f electrons held in the core, so their moment and levels are left out. Its PAW file is pslibrary's, regenerated with an added f projector that was set by agreement with VASP.", "Without spin–orbit coupling, the gap in r²SCAN+rVV10 of a compound of Pb, Bi or Po can be far wider than the real one, as it is in PbTe and Bi₂Te₃."], "caution": "Some of these results are doubtful; see the notes after them.", "structure": {"cell": {"a": 6.655}, "sites": [["Tb", "4a", 0, 0, 0], ["Pd", "4c", 0.25, 0.25, 0.25], ["Bi", "4b", 0.5, 0.5, 0.5]], "relaxed_in": "r²SCAN+rVV10", "starting_structure": "a calculated one from the Materials Project"}, "values": {"refractive_index_at_long_wavelengths": 4.48, "electronic_permittivity": 20.1, "refractive_index_at_589_nm": 4.68, "abbe_number": null, "onset_of_direct_absorption_at_1_per_μm_eV": 0.49, "onset_above_band_gap_eV": 0.18, "onset_of_direct_absorption_at_10_per_μm_eV": 1.22, "direct_absorption_at_589_nm_per_μm": 43, "efficiency_of_an_ideal_solar_cell_0.5_μm_thick_by_direct_absorption_percent": 5.5}, "ground_state": {"method": "r²SCAN+rVV10", "program": "our DFT code", "energy_above_hull_meV_per_atom": 0, "magnetic_order_without_4f_moments": "none"}, "notes_on_the_results": {"notes": ["Every transition is moved up by 0.17 eV, which makes the least direct gap 0.44 eV, as in HSE06. The band gap in HSE06 is 0.32 eV, and without phonons nothing is absorbed between the two.", "The transition across r²SCAN+rVV10's least direct gap, at Γ, is allowed: its Kane energy 2|p|²/m is 6.34 eV, as a mean over polarisations. That is summed over the 3 transitions within about 0.03 eV of the lowest.", "Up to 7 eV, the mean ε₂, smoothed by 0.1 eV, has peaks of 19 at 2.2 eV, 16 at 4.2 eV and 9.3 at 6.5 eV.", "Light of 589 nm lies above the direct gap, so the index there is the real part of a complex one, which we haven't tested and which can change fast with the wavelength. The index doesn't rise from 656 nm to 486, where it is 4.67 and 3.80, so it has no Abbe number.", "Sunlight (AM1.5G) offers 68.7 mA/cm² above the band gap of 0.32 eV, of which a film 500 nm thick on a mirror, with no reflection at its front, absorbs 65.7 by direct transitions. With only the radiative loss of a perfect absorber with that gap, a film's efficiency would be 5.5%.", "With Bi, spin–orbit coupling could lower the edge by anything from almost nothing to about 1.2 eV, and no value from this spectrum is corrected for that. The 4f electrons of Tb are held in the core, so every transition from or to them is missing, and the real crystal can absorb light below these onsets.", "Spin–orbit coupling, which is left out, may take much of so narrow a gap or invert it, which would make this spectrum's edge false.", "The onsets share the error of HSE06's gap. We have no test on a narrow gap among heavy atoms with 4f electrons in the core, and in our tests on 56 compounds of Tl, Pb or Bi, HSE06 without spin–orbit coupling missed the measured gap by 0.5 eV on average, and was usually too wide.", "The remaining notes are on the crystal's structure and ground state.", "A further run in VASP shows that spin–orbit coupling may open, close or invert a gap in the ground state."]}, "run_times": {"this_property": ["Our DFT code, HSE06 single point (3 atoms, 6×6×6 k-mesh): 12 s on 16 vCPUs (Intel Xeon).", "Our DFT code, HSE06 single point with band energies (3 atoms, 6×6×6 k-mesh, bands at 2 k-points): 13 s on 16 vCPUs (AMD EPYC).", "Our DFT code, r²SCAN+rVV10 single point with independent-particle optics (3 atoms, 432 k-points, 47 bands, k·p interpolation between the k-points): 28 s on 4 vCPUs (Intel Xeon).", "Our DFT code, r²SCAN+rVV10 single point with independent-particle optics (3 atoms, 432 k-points, 1 k-point for the optics, 15 empty bands): 14 s on 4 vCPUs (Intel Xeon).", "Together these used 9.5 vCPU-minutes."]}}